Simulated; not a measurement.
{"formula": "BN", "crystal": "cubic BN", "space_group": "F-43m", "property": "how much a point defect lowers the lattice thermal conductivity", "of": {"defect": "Mo on B's site", "site": "4a (0, 0, 0)", "charge": 0, "unpaired_electrons": 1, "masses_amu": {"Mo": 96.0, "B": 10.8}, "1e20_per_cm3_as_percent_of_the_atoms": 0.059}, "method": {"programs": "VASP 6.6.1, with our own scripts for the relaxations and force constants", "steps": ["The defect's spin and starting structure were taken from a separate search of ours in VASP, among several structures. By that search's energies in r²SCAN, set against HSE06's band edges, this is its stable charge for Fermi levels from 4.02 to 5.47 eV above the valence-band top, in a gap of 5.79 eV.", "The aim was to relax it in r²SCAN in supercells of 64 and 216 sites, and in HSE06 and PBEsol in 64, and to take its force constants from moving the nearby atoms by ±0.02 Å, for its scattering of phonons. The runs have a cutoff of 420 eV and one k-point, away from Γ, but for r²SCAN's relaxation in the small supercell, which has 4 symmetric ones."], "sites_in_the_supercells": {"small": 64, "large": 216}}, "no_result": "No steady minimum was found in r²SCAN, in the small supercell. The last of the 3 structures whose force constants were calculated had another state of the electrons when it was calculated again from fresh orbitals.", "structure": {"host": {"cell_in_Å": {"r²SCAN": {"a": 3.613}, "HSE06": {"a": 3.597}, "PBEsol": {"a": 3.607}}, "sites_in_r²SCAN": [["B", "4a", 0.0, 0.0, 0.0], ["N", "4c", 0.25, 0.25, 0.25]], "starting_structure": "a measured one from the Crystallography Open Database"}}, "run_times": ["r²SCAN relaxation in VASP, 2 runs (64 atoms): 74 to 620 s each on 32 vCPUs (AMD EPYC).", "r²SCAN relaxation in VASP (64 atoms): 156 s on 16 vCPUs (Intel Xeon).", "r²SCAN force constants in VASP (64 atoms): 10,848 s on 16 vCPUs (AMD EPYC)."]}